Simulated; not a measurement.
{"formula": "LiGeBO4", "space_group": "I-4", "property": "point defect", "of": {"defect": "F on O's site"}, "method": {"name": "r²SCAN supercell at one k-point, searched from several starting structures in PBEsol, corrected for its size, and set against HSE06's band edges", "program": "VASP 6.6.1, with our DFT code for the band edges and the permittivity, and pydefect 0.10.1 for the correction"}, "notes": ["Charges from +1 to −1 were calculated, in a supercell of 91 atoms whose images lie 10.1 Å apart. There, at one mean-value k-point, away from Γ, VASP relaxed eleven defect structures with PBEsol, and then, with r²SCAN, the best at each charge that the defect held. A relaxation stops, often at its first step in the second functional, once it is predicted to gain under 4 meV more in the first or 8 meV in the second, and that gain is counted. One that runs out of steps may have up to 50 meV left. The size correction (after Kumagai and Oba) uses a static permittivity of 6.0 to 6.9 by axis.", "The remaining notes are on the crystal's structure and ground state.", "The gap in r²SCAN is typically 20 to 30% too narrow, by our tests."], "caution": "Some of these results are doubtful; see the notes after them.", "values": {"host_band_gap_eV": 6.79, "stable_charges": [1, -1], "further_charges_may_be_stable": true, "transition_levels": [{"charges": "+1/-1", "above_valence_band_eV": 4.76, "below_conduction_band_eV": 2.02}], "formation_energy_with_fermi_level_at_valence_band_top_eV": {"+1": -2.25, "0": 2.56, "-1": 7.28}, "formation_energy_with_fermi_level_in_mid_gap_eV": 1.14, "growth_for_these_energies": {"favours_the_defect": "most", "chemical_potentials_from_elements_at_0_K_eV": {"F": -3.85, "O": -2.73}, "in_equilibrium_with": ["elemental Ge", "solid GeO₂ from the Materials Project", "solid LiF from the Materials Project", "solid Li₃B₇O₁₂ from the Materials Project"]}, "capture_of_a_carrier": {"charge_before": -1, "captures": "hole", "zero_phonon_line_eV": 4.72, "relaxation_energy_eV": 1.5, "mean_phonon_energy_meV": 75, "huang_rhys_factor": 19.8, "classical_barrier_to_nonradiative_capture_eV": 1.74, "emission_peak_if_radiative_eV": 3.22, "emission_width_at_300_K_eV": 0.83}}, "structure": {"cell": {"a": 4.496, "c": 6.909}, "sites": [["Li", "2a", 0, 0, 0], ["Ge", "2b", 0, 0, 0.5], ["B", "2c", 0, 0.5, 0.25], ["O", "8g", 0.1706, 0.287, 0.3679]], "relaxed_in": "r²SCAN", "starting_structure": "a measured one from the Crystallography Open Database"}, "ground_state": {"method": "r²SCAN", "program": "our DFT code", "energy_above_hull_meV_per_atom": 0, "magnetic_order": "none"}, "notes_on_the_results": {"notes": ["Aligned by the mean electrostatic potential, HSE06's valence-band top lies 0.88 eV below r²SCAN's, and its conduction-band bottom 0.38 eV above r²SCAN's, whose gap is 5.52 eV with the supercell's settings. Unless it is said below, a deep level stays put while those edges move, so its depth changes by that edge's shift.", "The level (+1/−1) takes more than one electron at once, but there the charge 0 lies 0.05 eV higher, so near that a negative U isn't shown.", "At a charge of +1, it has 1 Ge at 1.81 Å, 1 Li at 2.05 Å and 1 B at 2.08 Å, where O had 1 B at 1.47 Å, 1 Ge at 1.76 Å and 1 Li at 1.99 Å. At a charge of −1, it has 1 B at 1.51 Å and 1 Li at 1.94 Å, where O had 1 B at 1.47 Å, 1 Ge at 1.76 Å and 1 Li at 1.99 Å (of which 1 Ge is now 2.62 Å away), and lies 0.9 Å off the site.", "At a charge of −1 the defect can capture a hole from the valence-band top, which frees 4.72 eV. The atoms then move, by 3.5 amu^½ Å in mass-weighted distance, and give 1.50 eV to phonons, so the emission peaks at 3.22 eV. Of that relaxation, 0.36 eV is the correction for the cell's size, mostly for the ions' polarisation beyond it. The motion and its forces are only those within the cell. By the forces that set off that motion, the phonons' mean energy is 75 meV, and so the Huang–Rhys factor is 20. That makes the band 0.79 eV wide at half its height in the cold, and 0.83 eV at 300 K. The two states' parabolas cross 1.7 eV up, which is the classical barrier to capture without light. Any error in HSE06's gap passes into these energies. This capture is at the level (0/−1), 4.72 eV above the valence-band top and 2.07 eV below the conduction-band bottom. That isn't among the levels above, since the state at a charge of 0 misses being stable by 0.05 eV where it comes nearest. In that state, with one unpaired electron and 47% of the atoms' spin on one Ge, it has 1 B at 1.50 Å and 1 Li at 1.90 Å, where O had 1 B at 1.47 Å, 1 Ge at 1.76 Å and 1 Li at 1.99 Å (of which 1 Ge is now 2.41 Å away), and lies 0.5 Å off the site. Stiff modes rule the phonons' mean energy, so the Huang–Rhys factor is a lower bound. The hole is taken from its band's edge, though by this method it first traps itself in this crystal, by 1.03 eV, which would lower the zero-phonon line by as much. In our tests in GaN, this method's emission peaks were 0.15 to 0.9 eV too low.", "F₂ and O₂ are taken as no richer than at 1000 K and 1 bar, and all else is at 0 K. With the Fermi level less than 2.25 eV above the valence-band top its energy is below zero, so it would form until it had pushed the Fermi level back.", "Only the nearest neighbours are listed, so longer bonds may be left out. HSE06 often makes so wide a gap too narrow, by a few tenths of an eV or, in the widest, by over 2 eV, so levels may lie further from one edge or both than is given, and one just inside the true gap may be missed. The edges' error also passes into the formation energies of charged states, and of those with a shallow or localised carrier."], "on_the_method": {"known_error": "Twenty donors' levels were 0.15 eV from measured ones on average, but the seven deeper than 0.1 eV were 0.4 off and the worst 1.4; formation energies were 0.5 eV off for Schottky and Frenkel pairs, nearly all in halides, and a like calculation of neutral oxygen vacancies was 0.8 eV off."}}, "run_times": {"this_property": ["Our DFT code, r²SCAN single point (7 atoms, 5×5×5 k-mesh): 3 s on 4 vCPUs (AMD EPYC 9R45).", "Our DFT code, HSE06 single point with band energies (7 atoms, 75 k-points, bands at 3 k-points): 15 s on 16 vCPUs (AMD EPYC).", "Our DFT code, r²SCAN single point with band energies (7 atoms, 245 k-points, bands at 4 k-points): 6 s on 4 vCPUs (AMD EPYC).", "Our DFT code, r²SCAN DFPT Γ-point phonons, permittivity and Born charges with their ground state (7 atoms, 5×5×5 k-mesh, further k-points of its own for the field's response): 13 s on 4 vCPUs (AMD EPYC 9R45).", "pydefect, finite-size charge corrections, 11 runs: 2 to 3 s each on 4 vCPUs (Intel Xeon), summing to 23 s.", "Its runs, timed or not, include those on the perfect crystal, and any on an element, but not those behind its hull of competing phases."]}}